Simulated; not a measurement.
{"formula": "Ba2MgZrSe5", "space_group": "Cmc2_1", "property": "spin–orbit splittings at the band edges", "method": {"name": "r²SCAN with spin–orbit coupling", "program": "dft", "known_error": "In our tests on 11 semiconductors with no atom heavier than tellurium, r²SCAN's split-off energies were typically 5% under the measured ones (in Carrier and Wei, arXiv:cond-mat/0403409), while its gaps are usually too narrow, and its spin splittings have had only one test against measurement (Sakano et al., arXiv:1205.3005)."}, "notes": ["The bands, and so the gap, were made self-consistent with spin–orbit coupling, with no atom moved.", "Coordinates of k are in the reciprocal axes of the conventional cell."], "caution": "Some of these results are doubtful; see the notes after them.", "structure": {"cell": {"a": 4.189, "b": 18.417, "c": 13.256}, "sites": [["Ba", "4a", 0, 0.1082, 0], ["Ba", "4a", 0, 0.1295, 0.3767], ["Mg", "4a", 0, 0.4437, 0.2363], ["Zr", "4a", 0, 0.2114, 0.6672], ["Se", "4a", 0, 0.0637, 0.6296], ["Se", "4a", 0, 0.2833, 0.0335], ["Se", "4a", 0, 0.3057, 0.3058], ["Se", "4a", 0, 0.3524, 0.6836], ["Se", "4a", 0, 0.4978, 0.9049]], "relaxed_in": "r²SCAN+rVV10", "starting_structure": "a calculated one from the Alexandria database"}, "values": {"r²SCAN_gap_without_the_coupling_eV": 1.06, "r²SCAN_gap_with_the_coupling_eV": 0.95, "valence_top_at": "near k = (0.01, 0.01, 0)", "conduction_bottom_at": "zone-boundary point k = (0, 1, 0)", "valence_spin_splitting_meV": 5, "valence_spin_splitting_coefficient_α_eV_Å": 0.17, "conduction_spin_splitting_meV": 0, "conduction_spin_splitting_coefficient_α_eV_Å": "under 0.05"}, "ground_state": {"method": "r²SCAN+rVV10", "program": "dft", "energy_above_hull_meV_per_atom": 38, "magnetic_order": "none"}, "notes_on_the_results": {"notes": ["Without the coupling, the valence edge at Γ has three levels within 144 meV. With it, the second pair of levels there lies 94 meV lower than the first, and the third 321 meV lower. The closest fit to one threefold level has a split-off energy of 253 meV. That doesn't count as a value, since without the coupling another level lies only 138 meV beyond them, and may be among those pairs.", "Without the coupling, the conduction edge isn't a threefold level that lies clear of the other bands, so it gets no split-off energy.", "Spins at the valence edge: the band's two branches lie 5.3 meV apart. The edge lies 0.021 Å⁻¹ from Γ, where time reversal makes them meet, and 1.2 meV higher than the band there. Near Γ they part by 2αk, with a linear coefficient α of 0.17 eV Å along [0 1 0], 0.13 along [1 0 0], and next to nothing at right angles to both. The spins mix Rashba's pattern with Dresselhaus's. Their component along any one axis makes up at most 86% of their squared length, with each direction of k weighted by its splitting squared. But the spin–orbit field that splits the branches keeps less to one axis than the spins do, since they follow it more fully along some axes than along others. The field's share, which is the largest α² over the sum of α² along α's three principal axes, is 64%, and counts as the overall share. Rashba's pattern makes up 15% of the spins' squared length, with the same weights.", "Spins at the conduction edge: the band's two branches lie within 1 meV of each other. Near the zone-boundary point k = (0, 1, 0) they have no splitting that is linear in k, or one with a coefficient under 0.05 eV Å. The fit gives about 0.029, which is too small to be resolved here.", "The remaining notes are on the crystal's structure and ground state.", "At its size, the gap in r²SCAN+rVV10 is typically 20 to 40% too narrow, by our tests, and can be under half the real one."]}, "run_times": {"this_property": ["r²SCAN single point, 2 runs (18 atoms): 20 s (20 k-points) and 54 s (80 k-points) on 4 vCPUs (AMD EPYC).", "r²SCAN single point with band energies (18 atoms, 20 k-points, bands at 48 k-points): 22 s on 16 vCPUs (AMD EPYC).", "r²SCAN single point with band energies (18 atoms, 20 k-points, bands at 8 k-points): 25 s on 4 vCPUs (AMD EPYC).", "r²SCAN+SOC single point with band energies (18 atoms, 20 k-points, with a search for the band edges over many further k-points): 2.7 min on 16 vCPUs (AMD EPYC).", "Together these used 55 vCPU-minutes."]}}